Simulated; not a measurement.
{"reaction": "Sb(vinyl)Cl2 → SbCl2 + vinyl", "what": "Loss of vinyl from dichloro(vinyl)antimony as a radical, in the gas", "ligands": {"vinyl": "vinyl"}, "about": "Each species is calculated as one uncharged molecule in vacuum, in its lowest form found, whatever its form in a real solid, liquid or vapour. Molecules are chosen to fill series, and some have never been made.", "series": ["Loss of vinyl from M(vinyl)Cl2 as a radical, in the gas", "Loss of X from SbCl2X as a radical, in the gas", "Loss of vinyl from Sb(vinyl)Z2 as a radical, in the gas"], "method": {"program": "The DFT code, in Gaussian basis sets, with all electrons and scalar relativity (X2C).", "structures": "Shapes, conformers and spins were searched with the learned potential OrbMol-v2. The lowest few of each spin were then relaxed in PBE0-D3(BJ), which also gave the harmonic vibrations. That used x2c-TZVPPall on C and H, and the energies' basis on other atoms.", "energies": "Single points on those structures, each with a search for lower electronic states, in x2c-TZVPPall (quadruple zeta from K on) with added diffuse functions, and with no counterpoise correction. Open shells are unrestricted, and so is a singlet where that lowers it. Each species has the spin that is lowest in ωB97M-V, which is the main method. ωB97M(2) is a double hybrid.", "CCSD(T)": "On restricted Hartree–Fock orbitals, in x2c-TZVPPall, plus MP2's change on going to x2c-QZVPPall with added diffuse functions. Hf to Hg instead have cc-pwCVTZ-PP and cc-pwCVQZ-PP, with core potentials. The valence is correlated, with any shells just under it, and the rest is frozen. It isn't extrapolated to a complete basis.", "thermal_terms": "An ideal gas at 1 bar, of rigid rotors with PBE0-D3(BJ)'s unscaled harmonic vibrations. The entropy of modes under about 100 cm⁻¹ is damped by Grimme's formula. Only one conformer counts, so entropies and free energies of floppy molecules are rough. All the methods share these terms, and the spin–orbit shift.", "charges_and_bond_orders": "Intrinsic charges and spin populations come from the DFT code's own form of intrinsic atomic orbitals, and bond orders are Wiberg–Mayer indices in similar orbitals.", "spin_orbit_coupling": "Its shift is that of self-consistent two-component PBE0, in a triple-zeta basis with spin–orbit core potentials on heavy atoms. A light degenerate radical has its first-order lowering instead, and a free F, Cl or Br atom has its hydride's shift plus that lowering (an atom's from the DFT code's built-in PBE atom)."}, "check_against_measurements": "This reaction counts as unchecked, as the check had too few cases like it. On 36 measured main-group bond enthalpies (nearly all to H, halogens or alkyls, and none of them to Ga or In), ωB97M-V is off by a mean of 10 kJ/mol (3.1%), and passes the marks that were set beforehand.", "check_of_the_search": "Of 139 random reactions that were searched again, with 2.5 times the effort and other random starts, 0 of 263 species and 2 of 32 saddles came out over 4 kJ/mol lower. The largest fall in a barrier was 41 kJ/mol (13%). The reaction enthalpies moved by a mean of 0.1 kJ/mol (0.04%). That leaves out 1 whose repeat hadn't ended.", "products_less_reactants": {"enthalpy_at_298_K_kJ_per_mol": {"ωB97M-V": 274.0, "PBE0-D3(BJ)": 268.7, "r²SCAN-D4": 253.2, "ωB97M(2)": 283.0, "CCSD(T)": 276.9}, "agreement": "The 5 values agree on its sign. They span 30 kJ/mol, or 11% of ωB97M-V's.", "its_parts_kJ_per_mol": {"ωB97M-V electronic energy": 287.4, "spin–orbit shift": -1.2, "PBE0-D3(BJ) zero-point energy": -14.4, "heating to 298 K": 2.2}, "PBE0-D3(BJ)_entropy_at_298_K_J_per_mol_K": 173, "ωB97M-V_Gibbs_energy_at_1_bar_kJ_per_mol": {"298 K": 223, "500 K": 186, "700 K": 151}, "D3(BJ)_dispersion's_part_of_PBE0's_value_kJ_per_mol": 10.4}, "the_broken_bond_in_PBE0-D3(BJ)": {"ligand": "vinyl", "distances_Å": {"Sb–C": 2.118}, "bond_order": 0.92, "relaxed_force_constant_N_per_m": 232, "ligand's_intrinsic_charge_e": -0.22, "ligand's_Bader_charge_e": -0.33, "electronic_energy_to_part_the_unrelaxed_fragments_kJ_per_mol": 294, "their_relaxation_afterwards_kJ_per_mol": {"the rest": 0, "the ligand": -12}}, "ceilings_on_the_rate": {"method": "A rough ceiling, as no path was searched: the equilibrium constant, times the rate at which the two products would rejoin if every collision of hard spheres 5 Å across did so, and at most kT/h. A barrier to rejoining, a change of spin or the need to line up makes the real rate lower, perhaps by powers of ten. It's the forward rate alone, in the high-pressure limit, so a small molecule at a reactor's pressure can be far slower, and a surface far faster. The rates aren't checked against measurements, and an error of 10 kJ/mol changes one 8-fold at 300 °C. The methods share their entropies, whose error can be tenfold too, and isn't in the spread.", "200 °C": {"log10_of_the_rate_per_s": {"ωB97M-V": -11.2, "PBE0-D3(BJ)": -10.6, "r²SCAN-D4": -8.9, "ωB97M(2)": -12.2, "CCSD(T)": -11.5}, "spread_across_methods_in_powers_of_ten": 3.3, "in_ωB97M-V": {"set_by": "the products' parting", "ΔH_kJ_per_mol": 273, "log10_of_the_prefactor_of_exp(−ΔH/RT)_per_s": 18.9}}, "300 °C": {"log10_of_the_rate_per_s": {"ωB97M-V": -6.0, "PBE0-D3(BJ)": -5.5, "r²SCAN-D4": -4.1, "ωB97M(2)": -6.8, "CCSD(T)": -6.2}, "spread_across_methods_in_powers_of_ten": 2.7, "in_ωB97M-V": {"set_by": "the products' parting", "ΔH_kJ_per_mol": 272, "log10_of_the_prefactor_of_exp(−ΔH/RT)_per_s": 18.8}}, "400 °C": {"log10_of_the_rate_per_s": {"ωB97M-V": -2.3, "PBE0-D3(BJ)": -1.9, "r²SCAN-D4": -0.7, "ωB97M(2)": -3.0, "CCSD(T)": -2.5}, "spread_across_methods_in_powers_of_ten": 2.3, "in_ωB97M-V": {"set_by": "the products' parting", "ΔH_kJ_per_mol": 271, "log10_of_the_prefactor_of_exp(−ΔH/RT)_per_s": 18.7}}}, "species": [{"species": "Sb(vinyl)Cl2", "name": "dichloro(vinyl)antimony", "formula": "C2H3Cl2Sb", "spin": "singlet", "starts_relaxed": {"by the learned potential": 32, "by DFT, until clearly higher": 4}, "in_PBE0-D3(BJ)": {"bonds_to_the_centre": [{"ligand": "vinyl", "count": 1, "distances_Å": {"Sb–C": 2.118}, "bond_order": 0.92, "relaxed_force_constant_N_per_m": 232, "ligand's_intrinsic_charge_e": -0.22}, {"ligand": "Cl", "count": 2, "distances_Å": {"Sb–Cl": 2.35}, "bond_order": 0.84, "relaxed_force_constant_N_per_m": 208, "ligand's_intrinsic_charge_e": -0.38}], "angles_degrees": {"C–Sb–Cl": [95], "Cl–Sb–Cl": [97]}, "centre's_charge_e": {"intrinsic": 0.98, "Bader": 1.46}, "dipole_moment_D": 3.34, "highest_filled_level_eV": -7.75, "orbital_gap_eV": 5.9, "zero_point_energy_kJ_per_mol": 115.7, "entropy_at_298_K_J_per_mol_K": 371, "strongest_harmonic_infrared_bands_[cm⁻¹,km/mol]": [[352, 71], [368, 42], [504, 25], [556, 30], [999, 30]], "atoms_Å": "Sb 0.000 0.000 0.000; C -2.237 0.547 1.934; C -0.924 0.662 1.787; H -2.745 0.876 2.835; H -2.874 0.120 1.163; H -0.296 1.090 2.562; Cl 1.235 1.972 -0.330; Cl 1.688 -1.222 1.088"}}, {"species": "SbCl2", "name": "antimony dichloride", "formula": "Cl2Sb", "spin": "doublet", "⟨S²⟩_in_ωB97M-V": 0.754, "starts_relaxed": {"by the learned potential": 8, "by DFT, until clearly higher": 3}, "in_PBE0-D3(BJ)": {"bonds_to_the_centre": [{"ligand": "Cl", "count": 2, "distances_Å": {"Sb–Cl": 2.336}, "bond_order": 0.94, "relaxed_force_constant_N_per_m": 220, "ligand's_intrinsic_charge_e": -0.35}], "angles_degrees": {"Cl–Sb–Cl": [98]}, "centre's_charge_e": {"intrinsic": 0.7, "Bader": 1.08}, "centre's_intrinsic_spin_population": 0.9, "dipole_moment_D": 2.43, "highest_filled_level_eV": -6.36, "orbital_gap_eV": 3.0, "zero_point_energy_kJ_per_mol": 5.2, "entropy_at_298_K_J_per_mol_K": 310, "strongest_harmonic_infrared_bands_[cm⁻¹,km/mol]": [[126, 2], [361, 79], [379, 32]], "atoms_Å": "Sb 0.000 0.000 0.000; Cl 1.176 -1.853 0.801; Cl -2.117 -0.566 0.812"}}, {"species": "vinyl", "name": "vinyl radical", "formula": "C2H3", "smiles": "[CH]=C", "spin": "doublet", "⟨S²⟩_in_ωB97M-V": 0.762}], "run_times": ["search over shapes, conformers and spins, with the learned potential OrbMol-v2, 3 runs (3 to 8 atoms): 14 to 32 s each on 4 vCPUs (AMD EPYC).", "PBE0-D3(BJ) relaxations and vibrations, in the DFT code, 3 runs (3 to 8 atoms): 19 to 425 s each on 4 vCPUs (AMD EPYC).", "single points in four functionals, with PBE0's charges and bond orders, in the DFT code, 3 runs (3 to 8 atoms): 16 to 112 s each on 4 vCPUs (AMD EPYC).", "PBE0 single points without and with spin–orbit coupling, in the DFT code, 3 runs (3 to 8 atoms): 5 to 18 s each on 4 vCPUs (AMD EPYC).", "CCSD(T) in a triple-zeta basis, and MP2 in a quadruple-zeta one, in the DFT code (8 atoms): 33 s on 16 vCPUs (AMD EPYC).", "CCSD(T) in a triple-zeta basis, and MP2 in a quadruple-zeta one, in the DFT code (3 atoms): 17 s on 8 vCPUs (AMD EPYC).", "CCSD(T) in a triple-zeta basis, and MP2 in a quadruple-zeta one, in the DFT code (5 atoms): 8 s on 4 vCPUs (AMD EPYC).", "PBE0-D3(BJ) single points of the two unrelaxed fragments, in the DFT code (3 atoms): 9 s on 4 vCPUs (AMD EPYC)."]}